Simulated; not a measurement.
{"material": "amorphous Al₉₄Hf₆ oxide", "family": "amorphous high-κ oxides", "design": {"base": "Al", "second": "Hf", "second_percent": 6, "third": null, "third_percent": 0, "fourth": null, "fourth_percent": 0, "nitrogen": 0}, "nominal_atomic_percent": {"Al": 37.15, "Hf": 2.37, "O": 60.47}, "method": "One cell of this glass, which learned potentials quenched from the melt and DFT then relaxed. One cell's values scatter about the glass's. Springs kept the hot anions from pairing. So fast a quench leaves more disorder than a real glass has, and the composition may really crystallise or unmix. VASP then calculated the cells in r²SCAN+rVV10 at one k-point, without spin. A cell counts as relaxed if no force is over 0.15 eV/Å. A learned potential proposes how the ions follow a strain or a field, and directions in which it slides are pinned. That can leave one cell's modulus a fifth too high. The moduli are Voigt's averages, an upper bound. Neighbours are counted within 1.32 times the cation's usual distance to its three nearest anions, and their means are over the cations. The mean bond length averages each kind of bond's median. The formation energy is from the elements' crystals and molecules, whose runs had their own cutoff and k-meshes, with no correction. The electrons' responses are plain r²SCAN's. The spectrum is of independent electrons on a finer mesh, with the empty bands raised by HSE06's shift. Tauc's line is fitted where α is 30,000 to 200,000 per cm, and no gap is given where it ends well below the cells' lowest transitions. The index is at 633 nm, from ε∞ in a finite field, with that spectrum's dispersion.", "check_against_measurements": {"summary": "Against measurements on dense films and bulk glasses of oxides and oxynitrides, this method's mean error, and its root-mean-square error in a change, were: density 1% low and 5% (45 cases); Young's modulus 18% low and 21% (29 cases); index 1% high and 3% (34 cases); dielectric constant κ 3% low and 37% (76 cases); Tauc gap 13% low and 23% (31 cases, and 1 with no value). Over amorphous materials of all sorts, they were 1% high and 2% for 50 bond lengths, and 1% high and 13% for 53 coordination numbers. No formation energy or thermal conductivity was compared.", "properties": {"density": {"bar": "met", "least_change_taken_as_resolved": "12%"}, "Young's modulus": {"bar": "missed, with an error in a change of 21% (23% among films), against a bar of 11% and 64% for predicting no change", "least_change_taken_as_resolved": "26%"}, "refractive index": {"bar": "missed, with an error in a change of 4.1% among films, against a bar of 3.5% and 19% for predicting no change", "least_change_taken_as_resolved": "7%"}, "dielectric constant κ": {"bar": "missed, with an error in a change of 37% (45% among films), against a bar of 15% and 90% for predicting no change", "least_change_taken_as_resolved": "57%"}, "Tauc gap": {"bar": "missed, with an error in a change of 23%, against a bar of 9% and 39% for predicting no change", "least_change_taken_as_resolved": "26%"}, "mean bond length": {"bar": "missed, with an error in a change of 2.7% among films, against a bar of 2% and 22% for predicting no change", "least_change_taken_as_resolved": "4%"}, "mean coordination number": {"bar": "missed, with an error in a change of 13% (15% among films), against a bar of 10% and 69% for predicting no change", "least_change_taken_as_resolved": "17%"}}}, "atoms_in_the_cell": {"Al": 38, "Hf": 2, "O": 61}, "density_g_per_cm3": 3.603, "youngs_modulus_gpa": 172.558, "mean_coordination": 4.625, "mean_bond_length_angstrom": 1.83, "formation_energy_ev_per_atom": -3.239, "static_dielectric_constant": 7.911, "refractive_index": 1.703, "tauc_gap_ev": 5.732, "bulk_modulus_gpa": 127.852, "shear_modulus_gpa": 67.667, "electronic_dielectric_constant": 2.855, "hse06_gap_between_levels_at_gamma_ev": 5.388, "failures": [], "structure_from_the_learned_potential": {"cubic_cell_side_angstrom": 10.284, "positions_angstrom": {"Al": [[4.986, 6.153, 1.671], [10.145, 0.416, 5.429], [0.988, 2.919, 7.48], [3.041, 0.128, 6.221], [4.413, 5.264, 4.581], [2.424, 7.144, 2.668], [8.999, 8.912, 0.144], [7.673, 6.08, 0.064], [0.035, 5.633, 8.931], [1.677, 4.057, 3.36], [10.067, 7.725, 4.439], [10.23, 5.105, 5.832], [8.982, 3.092, 4.001], [2.246, 9.645, 3.762], [8.233, 2.003, 6.799], [9.993, 0.765, 2.241], [5.777, 1.159, 2.352], [0.049, 6.368, 1.632], [8.375, 9.269, 7.335], [7.664, 5.872, 3.271], [3.899, 0.681, 9.385], [9.957, 1.205, 9.637], [7.462, 9.749, 4.685], [4.398, 2.529, 4.178], [4.995, 9.339, 3.628], [8.065, 6.254, 7.127], [4.114, 9.028, 0.954], [0.888, 3.452, 0.452], [3.659, 7.641, 7.025], [6.846, 4.233, 5.85], [6.05, 8.478, 8.852], [2.514, 6.611, 9.952], [6.618, 3.68, 1.776], [0.932, 8.761, 8.131], [5.999, 7.246, 5.796], [5.225, 5.768, 8.441], [3.855, 3.865, 0.014], [2.664, 1.336, 1.602]], "Hf": [[4.286, 2.669, 7.211], [6.868, 2.623, 9.356]], "O": [[7.762, 7.833, 6.504], [10.054, 1.907, 6.569], [2.38, 4.788, 10.131], [7.772, 9.016, 9.001], [0.256, 3.933, 4.507], [1.058, 7.087, 8.818], [8.641, 6.046, 8.71], [2.892, 10.218, 0.426], [4.002, 7.195, 0.645], [7.076, 3.251, 7.433], [4.911, 4.089, 8.846], [8.468, 5.135, 5.861], [6.335, 5.762, 7.039], [1.514, 7.288, 1.063], [9.967, 2.015, 0.937], [1.791, 3.007, 1.938], [6.369, 5.685, 4.513], [1.579, 0.308, 5.188], [3.998, 6.243, 3.113], [3.523, 2.187, 0.156], [1.32, 5.642, 2.782], [0.244, 4.552, 7.515], [0.854, 2.466, 9.171], [4.851, 9.413, 9.605], [4.962, 4.468, 1.214], [3.422, 8.726, 2.63], [5.506, 9.693, 1.864], [7.367, 4.308, 0.153], [8.998, 7.214, 0.621], [6.59, 2.003, 1.0], [7.8, 2.81, 5.224], [5.365, 1.531, 8.651], [8.122, 4.165, 2.829], [8.474, 1.551, 8.715], [7.77, 0.302, 6.313], [9.545, 1.438, 3.82], [4.212, 6.613, 5.714], [4.132, 1.502, 5.599], [2.451, 8.863, 7.236], [1.337, 8.111, 3.761], [9.218, 6.706, 3.219], [3.939, 1.296, 2.864], [3.235, 3.925, 4.108], [0.174, 6.796, 5.861], [0.089, 9.718, 9.497], [1.41, 0.38, 2.516], [3.741, 9.378, 4.924], [6.237, 6.798, 9.489], [9.2, 9.3, 4.538], [10.07, 9.461, 6.986], [6.29, 0.468, 3.909], [5.098, 3.844, 5.638], [6.306, 8.36, 4.439], [5.347, 8.278, 7.221], [3.075, 0.963, 7.822], [2.549, 3.447, 7.017], [8.906, 9.939, 1.491], [5.796, 2.917, 3.163], [3.635, 6.548, 8.424], [10.216, 4.97, 0.342], [6.753, 6.278, 1.799]]}}, "structure_relaxed_by_dft": {"cubic_cell_side_angstrom": 10.282, "positions_angstrom": {"Al": [[4.99, 6.163, 1.673], [10.146, 0.42, 5.427], [0.992, 2.913, 7.475], [3.043, 0.129, 6.222], [4.411, 5.257, 4.577], [2.426, 7.139, 2.661], [8.996, 8.909, 0.146], [7.671, 6.083, 0.064], [0.034, 5.626, 8.926], [1.674, 4.057, 3.358], [10.069, 7.725, 4.438], [10.23, 5.1, 5.832], [8.979, 3.089, 3.996], [2.252, 9.641, 3.76], [8.226, 2.005, 6.801], [9.989, 0.759, 2.243], [5.775, 1.161, 2.353], [0.05, 6.368, 1.626], [8.373, 9.272, 7.331], [7.665, 5.875, 3.272], [3.896, 0.686, 9.388], [9.955, 1.206, 9.639], [7.461, 9.742, 4.683], [4.4, 2.529, 4.184], [4.993, 9.332, 3.623], [8.064, 6.256, 7.124], [4.106, 9.023, 0.947], [0.893, 3.45, 0.447], [3.65, 7.638, 7.018], [6.848, 4.232, 5.849], [6.047, 8.479, 8.85], [2.511, 6.608, 9.942], [6.62, 3.682, 1.772], [0.929, 8.759, 8.131], [5.991, 7.24, 5.792], [5.227, 5.77, 8.436], [3.859, 3.866, 0.021], [2.659, 1.34, 1.607]], "Hf": [[4.292, 2.669, 7.213], [6.87, 2.626, 9.357]], "O": [[7.76, 7.836, 6.497], [10.052, 1.907, 6.567], [2.38, 4.782, 10.128], [7.77, 9.014, 8.997], [0.254, 3.931, 4.503], [1.052, 7.082, 8.81], [8.635, 6.039, 8.709], [2.885, 10.221, 0.43], [3.996, 7.192, 0.647], [7.066, 3.254, 7.432], [4.917, 4.091, 8.852], [8.468, 5.137, 5.858], [6.334, 5.763, 7.035], [1.515, 7.289, 1.056], [9.972, 2.011, 0.943], [1.791, 3.007, 1.937], [6.365, 5.68, 4.511], [1.583, 0.304, 5.184], [3.998, 6.244, 3.114], [3.533, 2.189, 0.169], [1.323, 5.641, 2.775], [0.238, 4.543, 7.515], [0.857, 2.465, 9.167], [4.843, 9.414, 9.599], [4.97, 4.477, 1.215], [3.423, 8.722, 2.628], [5.499, 9.693, 1.86], [7.373, 4.31, 0.154], [8.995, 7.213, 0.622], [6.59, 2.0, 1.001], [7.801, 2.812, 5.223], [5.361, 1.533, 8.654], [8.119, 4.165, 2.827], [8.476, 1.554, 8.708], [7.76, 0.303, 6.309], [9.547, 1.436, 3.822], [4.206, 6.598, 5.718], [4.132, 1.499, 5.599], [2.455, 8.87, 7.246], [1.343, 8.106, 3.761], [9.219, 6.704, 3.218], [3.935, 1.289, 2.872], [3.232, 3.922, 4.108], [0.181, 6.792, 5.858], [0.087, 9.716, 9.496], [1.407, 0.376, 2.518], [3.741, 9.369, 4.927], [6.237, 6.801, 9.487], [9.2, 9.298, 4.539], [10.069, 9.462, 6.983], [6.294, 0.465, 3.905], [5.1, 3.837, 5.633], [6.303, 8.353, 4.436], [5.341, 8.267, 7.221], [3.07, 0.974, 7.82], [2.553, 3.46, 7.02], [8.897, 9.935, 1.493], [5.788, 2.917, 3.156], [3.636, 6.552, 8.426], [10.212, 4.966, 0.342], [6.756, 6.283, 1.799]]}}, "run_times": ["melt and quench on the learned potential PET-MAD-S 1.6 (with VASP's single points, to correct its pressure), 6 runs (99 to 101 atoms): 2,658 to 8,806 s each on 4 vCPUs (AMD EPYC, Intel Xeon).", "r²SCAN+rVV10 relaxation in VASP, 6 runs (99 to 101 atoms): 248 to 369 s each on 16 vCPUs (AMD EPYC, Intel Xeon).", "r²SCAN response to a field in VASP, 4 runs (99 to 101 atoms): 515 to 837 s each on 16 vCPUs (AMD EPYC, Intel Xeon).", "r²SCAN+rVV10 force constants in VASP, 4 runs (99 to 101 atoms): 408 to 792 s each on 16 vCPUs (AMD EPYC).", "r²SCAN+rVV10 elastic constants in VASP, 6 runs (99 to 101 atoms): 553 to 937 s each on 16 vCPUs (AMD EPYC, Intel Xeon).", "HSE06 levels in VASP, 4 runs (99 to 101 atoms): 108 to 135 s each on 16 vCPUs (AMD EPYC).", "r²SCAN optical spectrum in VASP, 4 runs (99 to 101 atoms): 299 to 476 s each on 16 vCPUs (AMD EPYC, Intel Xeon)."]}